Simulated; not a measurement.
{"formula": "NaLiCaI4", "space_group": "Imma", "property": "orbital make-up of the electronic states", "method": {"name": "r²SCAN+rVV10, with Löwdin's projections of the states", "program": "our DFT code", "known_error": "In our tests on 61 crystals, our DFT code and VASP agreed within 0.05 eV on a centre and 1 point on a share nine times in ten, but another choice of orbitals often changes a share by 10 to 60% of itself, and typically moves a centre by 0.1 eV, or by 0.3 for an early metal's d and 0.7 for a metal's p."}, "notes": ["Our DFT code projects the states on free atoms' orbitals, made orthogonal by Löwdin's method, and our own script averages over energy, so counts and shares are approximate.", "A shell's centre is the mean energy of the middle 80% of its filled states, over all its element's atoms, and its marks are the means around their 10% and 90% points. Its count includes its share of the bonds, so a formally empty shell has one too.", "Energies are from the valence-band top, and states are counted down to −17 eV. A shell may have gaps between its marks, so its centre is a mean and needn't be a level. Weight in a distant band can pull a mark far out, and the centre too.", "The shares of the highest filled and the lowest empty state are means over any states that are degenerate with them. Those within 0.3 eV can differ, since a flatter band nearby can outweigh that state.", "The rest of the states lies in shells that aren't named, such as most elements' outer s, or in no orbital, as between the atoms. Most metals' empty p shells aren't projected on, so their neighbours' counts and shares take in part of that weight.", "The empty d shell of Ca is projected on for the shares, and not for the counts.", "The d shell of Ca is wide enough to take in part of the neighbours' states, so its weight in the filled states can be too high.", "These states are calculated without spin–orbit coupling, which would split I 5p.", "The remaining notes are on the crystal's structure and ground state.", "The gap of a halide in r²SCAN+rVV10 is typically 25 to 35% too narrow, by our tests.", "With spin–orbit coupling a gap in r²SCAN+rVV10 is usually too narrow, so it needn't be nearer the real one than the gap without."], "structure": {"cell": {"a": 8.859, "b": 9.054, "c": 12.659}, "sites": [["Na", "4c", 0.25, 0.25, 0.25], ["Li", "4e", 0, 0.25, 0.639], ["Ca", "4a", 0, 0, 0], ["I", "8h", 0, 0.0045, 0.2449], ["I", "8i", 0.2471, 0.25, 0.9984]], "relaxed_in": "r²SCAN+rVV10", "starting_structure": "a calculated one from the Alexandria database"}, "values": {"filled_shells": {"I 5p": {"electrons_per_atom": 5.7, "centre_eV": -1.21, "lower_mark_eV": -2.2, "upper_mark_eV": -0.4}}, "shares_within_0.3_eV_of_the_valence_band_top_percent": {"I 5p": 98, "Ca 3d": 1, "the rest": 1}, "shares_within_0.3_eV_of_the_conduction_band_bottom_percent": {"Ca 3d": 81, "I 5p": 3, "the rest": 16}, "shares_of_the_highest_filled_state_percent": {"I 5p": 100}, "shares_of_the_lowest_empty_state_percent": {"Ca 3d": 78, "I 5p": 2, "the rest": 20}}, "ground_state": {"method": "r²SCAN+rVV10", "program": "our DFT code", "energy_above_hull_meV_per_atom": 14, "magnetic_order": "none"}, "run_times": {"this_property": ["Our DFT code, r²SCAN+rVV10 single point with density of states, 2 runs (14 atoms, 4×4×4 k-mesh, 9×9×9 k-mesh for the density of states): 56 to 57 s each on 16 vCPUs (Intel Xeon).", "Of these, the runs added for the analysis of the shells (methods run: r²SCAN+rVV10) used 15 vCPU-minutes.", "Of these, the runs added for the analysis of the band edges (methods run: r²SCAN+rVV10) used 15 vCPU-minutes.", "A calculation may also rest on runs that weren't added for it."]}}